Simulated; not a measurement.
{"formula": "Ta7Ru6B8", "space_group": "P6/m", "property": "Bader charges", "method": {"name": "r²SCAN, with Bader's analysis of the density", "program": "our DFT code", "known_error": "In our tests on over 100 crystals, our DFT code's and VASP's mean charges of an element differed by 0.01 e in the median, and by about 0.3 e at most, in perchlorates, where our DFT code's match a calculation with all the electrons."}, "notes": ["Sites are numbered by element in the order of the structure's list, and are given only where an element's atoms differ by 0.05 e or more.", "A Bader charge is not an oxidation state: in a salt it's usually smaller, and in an alloy it also counts how the atoms share the space.", "Our own script averages the atoms' charges, and gives any maximum of the density on a bond between two like atoms of a non-metal or metalloid to those atoms.", "Electrons between the atoms, as in an electride, count as an atom's unless the density has a maximum there.", "The values leave out spin–orbit coupling."], "structure": {"cell": {"a": 9.525, "c": 3.103}, "sites": [["Ta", "1a", 0, 0, 0], ["Ta", "6j", 0.0866, 0.3626, 0], ["Ru", "6k", 0.1535, 0.6397, 0.5], ["B", "2c", "1/3", "2/3", 0], ["B", "6k", 0.0653, 0.8464, 0.5]], "relaxed_in": "r²SCAN", "starting_structure": "a calculated one from the Materials Project"}, "values": {"mean_charges_e": {"Ta": 1.5, "Ru": -0.62, "B": -0.85}, "charges_of_unlike_sites_e": {"Ta1": 1.6, "Ta2": 1.48, "B1": -0.38, "B2": -1.0}, "mean_basin_volumes_Å3": {"Ta": 11.8, "Ru": 15.5, "B": 8.5}}, "ground_state": {"method": "r²SCAN", "program": "our DFT code", "energy_above_hull_meV_per_atom": 0, "magnetic_order": "none"}, "run_times": {"this_property": ["Our DFT code, r²SCAN single point with Bader charges (21 atoms, 432 k-points): 16 s on 16 vCPUs (AMD EPYC)."]}}